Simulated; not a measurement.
{"material": "A free film of polar orthorhombic (Pca2₁) ZrO2 with (001) faces, 6 layers of cations thick, in a 1×2 cell, at its crystal's own lattice, with 2 × (OH⁻ added on the polarisation's positive face and H⁺ added on its negative one) in the cell, doped with 1 × (1 Sr for Zr and 1 O vacancy) in the cell", "series": ["A free film of a compound in the phase polar orthorhombic (Pca2₁) with (001) faces, 6 layers of cations thick, in a 1×2 cell, at its crystal's own lattice, with 2 × (OH⁻ added on the polarisation's positive face and H⁺ added on its negative one) in the cell, doped with 1 × (1 Sr for the host's cation and 1 O vacancy) in the cell. What changes is the compound.", "A free film of ZrO2, 6 layers of cations thick, with 4 in each, at its crystal's own lattice, doped with 1 × (1 Sr for Zr and 1 O vacancy) in the cell. What changes is the phase and its face.", "A free film of polar orthorhombic (Pca2₁) ZrO2 with (001) faces, 6 layers of cations thick, in a 1×2 cell, at its crystal's own lattice, with 2 × (OH⁻ added on the polarisation's positive face and H⁺ added on its negative one) in the cell, doped with 1 × (a dopant's neutral group) in the cell. What changes is the dopant."], "method": "Plane-wave PAW DFT in VASP 6.6.1, with static nuclei and a 600 eV cutoff, on a neutral periodic film of Zr23SrO49H4 with 14 Å of vacuum and a dipole correction. It was cut from the crystal's r²SCAN+rVV10 structure (indexed on a cell of 5.273, 5.062 and 5.085 Å at 90.0°, 90.0° and 90.0°), with a face of 5.062 × 10.546 Å at 90.0°. Energies are on a 2×1 k-mesh that is shifted off Γ. Levels are on a 2×1 one with Γ, which can miss a band's edge, and so are HSE06's energies, as differences from r²SCAN+rVV10's. One-shot HSE06 is HSE06's energy and levels on r²SCAN+rVV10's orbitals, without self-consistency. There is no vibrational energy, substrate or electrode. The cell has 24 cation sites, 4 in each layer, so the dopants aren't dilute. At each depth the learned potential PET-MAD, with an electrostatic term of ours, searched their sites and surroundings, from the undoped film's r²SCAN+rVV10 structure. The dopants stay in the named layers of cations, or for an anion beside them, and anything that only balances their charge may lie about a layer further. The middle is only 2 layers under a face's, so it isn't the bulk. It is both central layers, which dopants may share, so the sign of the vacuum's step there can depend on which the search took. The faces' water and hydroxyls start as in the undoped film. Their protons may move, and their O may be replaced or taken, but they weren't otherwise searched again. A vacancy is the undoped film's site that ends empty, so one at an adsorbed water's or hydroxyl's place means that this has filled the vacancy in the lattice. r²SCAN+rVV10 relaxed the lowest few, with every atom free and steps from PET-MAD, and the other functionals' values are single points on the lowest that keeps the phase, or failing that the lowest. For the solution energy the undoped film takes up 1 cation of rock-salt SrO and gives off 1 cation of monoclinic ZrO2. By our own mark, a doped film keeps its phase if the bonds of the half of its cations that lie furthest from the dopants are, as vectors, within 0.16 Å of the undoped film's on average.", "known_errors": ["r²SCAN+rVV10's segregation energies, against 4 estimated from annealed surfaces (Y in ZrO2 and Al2O3, Ca in MgO and Mg in Al2O3): 143% off on average (our mark is 50%), and 3 are too large in size; 4 of 4 have the right sign. This missed our marks. Their trends across dopants, and the solution energies, are unchecked.", "The crystals' ionisation energies in HSE06, one-shot or self-consistent, against 9 from photoemission on oxides and GaN: 7% off on average (our mark is 10%), and 3 are too large in size; the changes between them are 71% off (mark 50%), and 24 of 27 go the right way. This missed our marks.", "A search with twice the effort, from another seed, found a lower form, by over 0.05 eV a cell, in 3 of 35 of the dopants' depths that keep their phase. The largest gain was 1.05 eV a cell, or 70% of their mean solution energy.", "With hydrogen on the faces, the levels depend on which of several nearly tied arrangements is lowest. In 33 of our first 94 watered films with several forms, those within 0.1 eV of each other differed by over 0.5 eV in the vacuum's step, and by up to 1.9 eV, or 30% of an ionisation energy.", "In PBEsol, Quantum ESPRESSO's energies for each area differ from VASP's by 1.1% on average, in 82 of our bare films.", "On average over the 319 of our bare ZrO2 films that had both, one-shot HSE06 differs from self-consistent HSE06 by 0.2% in the energy for each area, +0.05 eV (+0.6%) in the ionisation energy and +0.12 eV (+2.4%) in the gap.", "A dopant's own empty level may be further off. One-shot gaps are wider than self-consistent ones by 10% in TiO2, 32% in CeO2, and within 5% of them in our other compounds that had both.", "A doped film often has several nearly tied forms, and which is lowest can change the vacuum's step by 1 eV, or as much as its whole size."], "doubts": ["Some of these results are doubtful; see the notes after them."], "thickness_at_the_crystal's_density_nm": 1.53, "the_polarisation's_positive_face": "bottom", "segregation_energy_eV_per_Sr": {"about": "The film's energy with the dopants there, over that with them in its middle.", "in the top layer": {"r²SCAN+rVV10": -1.621, "r²SCAN": -1.492, "PBEsol": -1.414, "LDA": -1.571, "one-shot HSE06": -1.444, "methods_agree_on_the_sign": "yes"}, "in the bottom layer": {"r²SCAN+rVV10": -1.376, "r²SCAN": -1.284, "PBEsol": -1.177, "LDA": -1.255, "one-shot HSE06": -1.209, "methods_agree_on_the_sign": "yes"}}, "about_the_edges": "Against the vacuum beside each face. The film's own edges are its last filled and first empty levels, wherever in the film they lie.", "the_undoped_film's_own_edges_eV": {"r²SCAN+rVV10": {"top": {"ionisation_energy": 5.89, "electron_affinity": 1.75}, "bottom": {"ionisation_energy": 6.8, "electron_affinity": 2.66}, "gap": 4.14}, "one-shot HSE06": {"top": {"ionisation_energy": 6.64, "electron_affinity": 1.3}, "bottom": {"ionisation_energy": 7.55, "electron_affinity": 2.22}, "gap": 5.34}}, "about_the_sites": "Coordinations are Hoppe's effective ones, with their weighted bond lengths, and charges are Bader's. A vacancy's place is the undoped film's O site that is left over when the others are paired with the doped film's anions. Those often move so that two or more sites share the vacancy, and another of them, a few Å away, could then as well have been given.", "with_the_dopants": {"in the top layer": {"search": "PET-MAD relaxed 1006 starts, of which 0 left the phase, and r²SCAN+rVV10 relaxed 3. Of PET-MAD's starts, 9 came from the forms that like dopants or hosts take. The others ended +0.20 and +0.21 eV from this one.", "r²SCAN+rVV10_change_in_the_bonds_far_from_them_A": 0.01, "that_change_in_each_layer_from_the_top_A": [0.65, 0.3, 0.07, 0.02, 0.01, 0.0], "solution_energy_eV_per_Sr": {"r²SCAN+rVV10": -1.432, "r²SCAN": -1.436, "PBEsol": -1.47, "LDA": -1.553, "one-shot HSE06": -1.521, "methods_agree_on_the_sign": "yes"}, "change_from_the_undoped_film_in_the_top's_vacuum_over_the_bottom's_eV": {"r²SCAN+rVV10": 0.76, "r²SCAN": 0.75, "PBEsol": 0.73, "LDA": 0.75}, "the_film's_own_edges_eV": {"r²SCAN+rVV10": {"top": {"ionisation_energy": 6.52, "electron_affinity": 2.51}, "bottom": {"ionisation_energy": 6.67, "electron_affinity": 2.66}, "gap": 4.01}, "one-shot HSE06": {"top": {"ionisation_energy": 7.28, "electron_affinity": 2.07}, "bottom": {"ionisation_energy": 7.44, "electron_affinity": 2.22}, "gap": 5.22}}, "r²SCAN+rVV10_sites": [{"what": "Sr", "depth_under_the_top_layer_A": -0.42, "coordination": 5.3, "bond_A": 2.548, "bader_charge_e": 1.65}, {"what": "O vacancy", "depth_under_the_top_layer_A": -1.19, "distances_to_those_before_A": [1.51]}]}, "in the middle": {"search": "PET-MAD relaxed 685 starts, of which 178 left the phase, and r²SCAN+rVV10 relaxed 5. Of PET-MAD's starts, 17 came from the forms that like dopants or hosts take. The others ended +0.01, +0.23, +0.26 (out of the phase) and +0.26 (out of the phase) eV from this one.", "r²SCAN+rVV10_change_in_the_bonds_far_from_them_A": 0.14, "that_change_in_each_layer_from_the_top_A": [0.48, 0.52, 0.4, 0.19, 0.05, 0.03], "solution_energy_eV_per_Sr": {"r²SCAN+rVV10": 0.189, "r²SCAN": 0.055, "PBEsol": -0.056, "LDA": 0.018, "one-shot HSE06": -0.077, "methods_agree_on_the_sign": "no"}, "change_from_the_undoped_film_in_the_top's_vacuum_over_the_bottom's_eV": {"r²SCAN+rVV10": 1.4, "r²SCAN": 1.4, "PBEsol": 1.33, "LDA": 1.35}, "the_film's_own_edges_eV": {"r²SCAN+rVV10": {"top": {"ionisation_energy": 7.0, "electron_affinity": 3.08}, "bottom": {"ionisation_energy": 6.51, "electron_affinity": 2.59}, "gap": 3.93}, "one-shot HSE06": {"top": {"ionisation_energy": 7.76, "electron_affinity": 2.63}, "bottom": {"ionisation_energy": 7.27, "electron_affinity": 2.14}, "gap": 5.13}}, "r²SCAN+rVV10_sites": [{"what": "Sr", "depth_under_the_top_layer_A": 5.18, "coordination": 6.0, "bond_A": 2.408, "bader_charge_e": 1.59}, {"what": "O vacancy", "depth_under_the_top_layer_A": 3.49, "distances_to_those_before_A": [3.13]}]}, "in the bottom layer": {"search": "PET-MAD relaxed 942 starts, of which 0 left the phase, and r²SCAN+rVV10 relaxed 5. Of PET-MAD's starts, 10 came from the forms that like dopants or hosts take. The others ended +0.12, +0.13, +0.22 and +0.22 eV from this one.", "r²SCAN+rVV10_change_in_the_bonds_far_from_them_A": 0.02, "that_change_in_each_layer_from_the_top_A": [0.01, 0.02, 0.03, 0.08, 0.25, 0.92], "solution_energy_eV_per_Sr": {"r²SCAN+rVV10": -1.188, "r²SCAN": -1.228, "PBEsol": -1.234, "LDA": -1.236, "one-shot HSE06": -1.286, "methods_agree_on_the_sign": "yes"}, "change_from_the_undoped_film_in_the_top's_vacuum_over_the_bottom's_eV": {"r²SCAN+rVV10": -0.57, "r²SCAN": -0.58, "PBEsol": -0.52, "LDA": -0.53}, "the_film's_own_edges_eV": {"r²SCAN+rVV10": {"top": {"ionisation_energy": 5.54, "electron_affinity": 1.69}, "bottom": {"ionisation_energy": 7.03, "electron_affinity": 3.18}, "gap": 3.85}, "one-shot HSE06": {"top": {"ionisation_energy": 6.3, "electron_affinity": 1.3}, "bottom": {"ionisation_energy": 7.79, "electron_affinity": 2.79}, "gap": 5.0}}, "r²SCAN+rVV10_sites": [{"what": "Sr", "depth_under_the_top_layer_A": 13.18, "coordination": 6.8, "bond_A": 2.629, "bader_charge_e": 1.66}, {"what": "O vacancy", "depth_under_the_top_layer_A": 13.98, "distances_to_those_before_A": [2.22]}]}}, "r²SCAN+rVV10_structure_with_the_dopants_in_the_top_layer": {"cell_A": [[5.062, 0.0, 0.0], [0.0, 10.546, 0.0], [0.0, 0.0, 30.5]], "fractional_positions": {"H": "0.5037 0.1370 0.7713; 0.7706 0.8038 0.7455; 0.6744 0.4526 0.2423; 0.2942 0.1816 0.2287", "O": "0.6857 0.8882 0.7491; 0.4649 0.1233 0.7408; 0.4916 0.3938 0.7384; 0.8492 0.6553 0.7266; 0.9395 0.1820 0.6819; 0.0808 0.9283 0.6785; 0.0768 0.4308 0.6772; 0.4924 0.6066 0.6587; 0.4657 0.1137 0.6583; 0.5689 0.8662 0.6579; 0.5405 0.3565 0.6550; 0.9239 0.5638 0.5972; 0.9280 0.0576 0.5955; 0.0638 0.8077 0.5951; 0.0769 0.3105 0.5944; 0.4628 0.1278 0.5752; 0.5424 0.3781 0.5745; 0.5283 0.8761 0.5743; 0.4512 0.6277 0.5741; 0.0749 0.4329 0.5133; 0.9200 0.1807 0.5127; 0.9182 0.6810 0.5118; 0.0691 0.9303 0.5113; 0.5384 0.3629 0.4921; 0.4544 0.1116 0.4920; 0.4564 0.6140 0.4911; 0.5377 0.8632 0.4908; 0.0734 0.3086 0.4327; 0.9118 0.5568 0.4300; 0.9161 0.0572 0.4300; 0.0854 0.8046 0.4299; 0.5298 0.3781 0.4097; 0.4492 0.1251 0.4094; 0.4550 0.6277 0.4065; 0.5476 0.8764 0.4058; 0.8872 0.1960 0.3541; 0.0796 0.9330 0.3515; 0.0684 0.4390 0.3502; 0.9235 0.6847 0.3500; 0.4220 0.1226 0.3275; 0.5211 0.3647 0.3272; 0.5384 0.8714 0.3196; 0.4586 0.6173 0.3192; 0.8596 0.0536 0.2836; 0.0450 0.3040 0.2719; 0.1073 0.8183 0.2672; 0.9135 0.5684 0.2646; 0.5247 0.3935 0.2436; 0.4152 0.1207 0.2414", "Sr": "0.2962 0.7534 0.7171", "Zr": "0.7288 0.4970 0.7009; 0.3026 0.2648 0.6986; 0.7402 0.0079 0.6969; 0.2622 0.9742 0.6195; 0.2692 0.4799 0.6165; 0.7402 0.2272 0.6156; 0.7090 0.7334 0.6138; 0.2682 0.2597 0.5335; 0.7290 0.5099 0.5332; 0.7277 0.0115 0.5332; 0.2590 0.7623 0.5320; 0.2578 0.4811 0.4513; 0.7261 0.2265 0.4504; 0.7348 0.7302 0.4494; 0.2621 0.9777 0.4491; 0.2489 0.2619 0.3702; 0.7093 0.5078 0.3675; 0.2877 0.7656 0.3654; 0.7258 0.0195 0.3645; 0.7940 0.7323 0.2912; 0.2215 0.9923 0.2871; 0.2228 0.4661 0.2863; 0.6911 0.2306 0.2845"}}, "notes_on_the_results": {"doubts": ["PET-MAD hasn't shown that the film with the dopants in the middle returns to its phase with the host's own atoms put back, so its values may include a lasting rearrangement of the host.", "With the dopants in the middle, the bonds of a face's layer change by 0.48 Å, though the film passes our mark, so the values that count from it include that rearrangement."]}, "run_times": ["a crystal's r²SCAN+rVV10 relaxation in VASP, with steps from PET-MAD, 2 runs (12 atoms): 274 to 1,361 s each on 16 vCPUs (AMD EPYC).", "a search of the faces with the learned potential PET-MAD, 4 runs (36 to 78 atoms): 276 to 700 s each on 16 vCPUs (AMD EPYC, Intel Xeon).", "a film's r²SCAN+rVV10 relaxation in VASP, with steps from PET-MAD, 17 runs (77 to 78 atoms): 581 to 2,165 s each on 16 vCPUs (AMD EPYC, Intel Xeon).", "a search of the dopants' sites with the learned potential PET-MAD, 16 runs (77 atoms): 300 to 563 s each on 32 vCPUs (AMD EPYC, Intel Xeon).", "a search of the dopants' sites with the learned potential PET-MAD, 12 runs (77 atoms): 29 to 209 s each on 8 vCPUs (AMD EPYC, Intel Xeon).", "a film's single points in VASP, in r²SCAN+rVV10, r²SCAN, PBEsol and the LDA, with Bader's charges by critic2, 4 runs (77 to 78 atoms): 1,495 to 3,666 s each on 16 vCPUs (AMD EPYC, Intel Xeon).", "a film's one-shot HSE06 single point in VASP, after one in r²SCAN+rVV10, 4 runs (77 to 78 atoms): 708 to 1,572 s each on 32 vCPUs (AMD EPYC).", "a crystal's single points in VASP, in r²SCAN+rVV10, r²SCAN, PBEsol and the LDA, with Bader's charges by critic2, 2 runs (2 to 24 atoms): 99 to 511 s each on 8 vCPUs (AMD EPYC).", "a crystal's one-shot HSE06 single point in VASP, after one in r²SCAN+rVV10 (24 atoms): 177 s on 16 vCPUs (AMD EPYC).", "a crystal's r²SCAN+rVV10 relaxation in VASP, with steps from PET-MAD (2 atoms): 77 s on 8 vCPUs (AMD EPYC).", "a crystal's one-shot HSE06 single point in VASP, after one in r²SCAN+rVV10, 2 runs (2 to 12 atoms): 41 to 197 s each on 8 vCPUs (AMD EPYC).", "a crystal's single points in VASP, in r²SCAN+rVV10, r²SCAN, PBEsol and the LDA, with Bader's charges by critic2 (12 atoms): 179 s on 16 vCPUs (AMD EPYC)."]}